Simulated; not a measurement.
{"formula": "LaSc2Zn6", "space_group": "P6/mmm", "property": "orbital make-up of the electronic states", "method": {"name": "r²SCAN, with Löwdin's projections of the states", "program": "our DFT code", "known_error": "In our tests on 61 crystals, our DFT code and VASP agreed within 0.05 eV on a centre and 1 point on a share nine times in ten, but another choice of orbitals often changes a share by 10 to 60% of itself, and typically moves a centre by 0.1 eV, or by 0.3 for an early metal's d and 0.7 for a metal's p."}, "notes": ["Our DFT code projects the states on free atoms' orbitals, made orthogonal by Löwdin's method, and our own script averages over energy, so counts and shares are approximate.", "A shell's centre is the mean energy of the middle 80% of its filled states, over all its element's atoms, and its marks are the means around their 10% and 90% points. Its count includes its share of the bonds, so a formally empty shell has one too.", "In our tests against measurement (in arXiv:1505.05245 and arXiv:2007.11150), r²SCAN put the d states of Zn and Cd 1.6 to 3.2 eV too high.", "Energies are from the Fermi level, and states are counted down to −12 eV, or −17 for La 5d, Sc 3d and Zn 3d. A shell may have gaps between its marks, so its centre is a mean and needn't be a level. Weight in a distant band can pull a mark far out, and the centre too.", "Densities of states are of both spins, and are converged to about 5%, except beside narrow peaks and in dips. Those at the Fermi level are averaged over about 0.1 eV, so beside a steep edge they take in its tail.", "The rest of the states lies in shells that aren't named, such as most elements' outer s, or in no orbital, as between the atoms. Most metals' empty p shells aren't projected on, so their neighbours' counts and shares take in part of that weight.", "The d shells of La and Sc are wide enough to take in part of the neighbours' states, so their weight in the filled states and at the Fermi level can be too high.", "The f shell of La is empty in the free atom, so its count is mixed in from other states, and its weight in the filled states and at the Fermi level depends much on the projection."], "caution": "The crystal's structure or ground state is in some doubt; see the notes after the results.", "values": {"filled_shells": {"La 5d": {"electrons_per_atom": 3.2, "centre_eV": -2.16, "lower_mark_eV": -5.9, "upper_mark_eV": -0.3}, "La 4f": {"electrons_per_atom": 0.2, "centre_eV": -1.33, "lower_mark_eV": -5.0, "upper_mark_eV": -0.2}, "Sc 3d": {"electrons_per_atom": 2.1, "centre_eV": -1.51, "lower_mark_eV": -5.0, "upper_mark_eV": -0.2}, "Zn 3d": {"electrons_per_atom": 9.9, "centre_eV": -7.34, "lower_mark_eV": -7.8, "upper_mark_eV": -6.9}}, "states_at_the_fermi_level_per_eV_per_atom": 0.6, "mean_states_per_eV_per_atom_in_ranges_from_the_fermi_level": {"−1.5 to 0 eV": 0.6, "−0.3 to 0 eV": 0.57, "0 to 0.3 eV": 0.59, "0 to 1.5 eV": 0.56}, "shares_at_the_fermi_level_percent": {"Sc 3d": 47, "La 5d": 17, "La 4f": 2, "Zn 3d": 1, "the rest": 33}, "states_at_the_fermi_level_per_eV_per_atom_of_its_element": {"La 5d": 0.94, "La 4f": 0.11, "Sc 3d": 1.25, "Zn 3d": 0.012}}, "structure": {"cell": {"a": 7.698, "c": 3.311}, "sites": [["La", "1a", 0, 0, 0], ["Sc", "2c", "1/3", "2/3", 0], ["Zn", "6k", 0.3431, 0, 0.5]], "relaxed_in": "r²SCAN", "starting_structure": "a calculated one from the Alexandria database"}, "ground_state": {"method": "r²SCAN", "program": "our DFT code", "energy_above_hull_meV_per_atom": 77, "magnetic_order": "ferromagnetic"}, "notes_on_the_results": {"notes": ["Within 1.5 eV of the Fermi level the density of states, per eV and atom and averaged over about 0.1 eV, is highest (0.78) at +0.40 eV. Within 1.5 eV of the Fermi level it is lowest (0.36) at the lower end of that range.", "The remaining notes are on the crystal's structure and ground state.", "DFT often gives a metal weak moments that the real one lacks, so this one's may not be real."]}, "run_times": {"this_property": ["Our DFT code, r²SCAN single point with density of states, 2 runs (9 atoms, 2,000-point k-mesh for the density of states, spin-polarised): 33 s (396 k-points) and 53 s (1,024 k-points) on 16 vCPUs (AMD EPYC)."]}}